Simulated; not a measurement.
{"formula": "CuSc2(P2O7)2", "space_group": "P2_1/c", "property": "band gap and magnetic moments under pressure", "method": {"name": "r²SCAN, from cells of slightly less and more volume with the shape and atoms relaxed, at 0 K", "program": "dft", "known_error": "In our tests of r²SCAN on nine mostly stiff crystals without moments, the gap's dE/d ln V was on average 1.0 eV from the measured one and its dE/dP 7 meV per GPa, though a soft crystal's error per GPa can be many times that, and those tests say nothing of a magnet's slopes."}, "notes": ["The remaining notes are on the crystal's structure and ground state.", "r²SCAN can choose the wrong magnetic order, or give one to a crystal that really has none."], "caution": "The crystal's structure or ground state is in some doubt; see the notes after the results.", "values": {"gap_slope_with_pressure_meV_per_GPa": null, "gap_slope_with_log_volume_eV": null, "least_direct_gap_slope_with_log_volume_eV": null, "log_moment_slope_with_log_volume": null, "hydrostatic_bulk_modulus_GPa": null}, "structure": {"cell": {"a": 6.743, "b": 5.387, "c": 17.124, "beta": 110.89}, "sites": [["Cu", "2a", 0, 0, 0], ["Sc", "4e", 0.2162, 0.2551, 0.8804], ["P", "4e", 0.1164, 0.2456, 0.1664], ["P", "4e", 0.444, 0.239, 0.5943], ["O", "4e", 0.006, 0.5336, 0.8798], ["O", "4e", 0.0323, 0.0031, 0.1162], ["O", "4e", 0.129, 0.2157, 0.255], ["O", "4e", 0.2508, 0.2036, 0.0137], ["O", "4e", 0.3552, 0.2329, 0.6694], ["O", "4e", 0.3933, 0.5581, 0.3859], ["O", "4e", 0.4713, 0.0166, 0.4106]], "relaxed_in": "r²SCAN", "starting_structure": "a guess, made by putting other elements into another crystal's structure, and relaxing or resizing it with learned potentials"}, "ground_state": {"method": "r²SCAN", "program": "dft", "energy_above_hull_meV_per_atom": 0, "band_gap_eV": 1.9, "magnetic_order": "ferromagnetic", "kind_of_order_is_decided_in_this_method": false}, "notes_on_the_results": {"notes": ["Under pressure the structure rearranges, with atoms moving by up to 0.13 Å, so the numbers that follow may be far off, and don't count as results. With 2% less and more volume (steps of 0.02 in ln V), and the shape and atoms relaxed, in the same magnetic order, the pressure changes by +0.99 and −1.04 GPa, which is a bulk modulus of 50.9 GPa. Each 1% of volume changes a by 0.29%, b by 0.42% and c by 0.15%, and the angles too. The r²SCAN gap changes by +38 meV when squeezed and by −46 meV when stretched. Those make no single slope. The squeezed side alone gives a dE/d ln V of −1.89 eV and the stretched side −2.29, and neither counts as a result. The least direct gap changes by +89 meV when squeezed and by −89 meV when stretched, so its dE/d ln V is −4.46 eV and its dE/dP is 87.7 meV per GPa. The integral of the spin density's size, which is 0.05 μB per atom, changes by −0.08% when squeezed and by +0.09% when stretched, so d ln m/d ln V is 0.04. The net moment doesn't change.", "The remaining notes are on the crystal's structure and ground state.", "The magnetic order is undecided, since the lowest states are too close to rank with confidence.", "The gap depends on the order: in r²SCAN and on the same k-points, another state, with opposed spins and no net moment, has a gap that is 0.09 eV wider.", "Without a U, the gap in r²SCAN of a compound with moments on an open d shell can be several times too narrow."]}, "run_times": {"this_property": ["r²SCAN relaxation in a fixed cell, 7 runs (42 atoms, 72 k-points, spin-polarised): from 63 s to 3.5 min (both of those: 6 steps) on 16 vCPUs, summing to 15 min.", "r²SCAN single point with band energies, 3 runs (42 atoms, 72 k-points, bands at 40 k-points, spin-polarised): 28 to 88 s each on 16 vCPUs, summing to 2.9 min.", "Together these used 4.8 vCPU-hours."]}}